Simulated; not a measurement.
{"formula": "YAgSe2", "space_group": "P2_12_12_1", "property": "point defect", "of": {"defect": "Zr on Y's site"}, "method": {"name": "HSE06 supercell at one k-point, with the atoms held where r²SCAN left them after a search in PBEsol, and corrected for its size", "program": "VASP 6.6.1, with our DFT code for the band gap and the permittivities, and pydefect 0.10.1 for the correction"}, "notes": ["Charges from +1 to −1 were calculated, in a supercell of 64 atoms whose images lie 10.9 Å apart. There, at one mean-value k-point, away from Γ, VASP relaxed eleven defect structures with PBEsol, and then, with r²SCAN, the best at each charge that the defect held. A relaxation stops, often at its first step in the second functional, once it is predicted to gain under 4 meV more in the first or 8 meV in the second, and that gain is counted. One that runs out of steps may have up to 50 meV left. The size correction (after Kumagai and Oba) uses a static permittivity of 14.6 to 17.3 by axis.", "VASP then ran HSE06 on four of the defect's structures and on the perfect cell, with the atoms held. Those are the states that were stable in r²SCAN or might become so, with any other spin that lay lowest in PBEsol but that neither of the two could hold, and the hybrid hasn't tested any other charge. The valence-band top is the perfect cell's highest level, moved by r²SCAN's step from its k-point to the true top, and the gap of 2.1 eV is HSE06's by our DFT code.", "Where Zr has a partly filled d or f shell, its levels are less sure, since its structures and spins come from semilocal functionals, and a hybrid too can misplace such a shell.", "Each charge's spin was chosen at a k-point that splits degenerate levels, and in PBEsol unless another came close there, so a higher one may be the true one. Only the nearest neighbours are listed, so longer bonds may be left out.", "The remaining notes are on the crystal's structure and ground state.", "A real form can lie above another if it is made at high pressure or temperature. DFT can also misrank two forms, as r²SCAN puts rutile above anatase, and hcp Co above bcc.", "r²SCAN puts Cu's and Ag's filled d levels too high, so such a compound's gap is typically 0.6 to 1.1 eV too narrow, and can close."], "caution": "Some of these results are doubtful; see the notes after them.", "values": {"host_band_gap_eV": 2.06, "stable_charges": [1, 0, -1], "transition_levels": [{"charges": "+1/0", "above_valence_band_eV": 1.36, "below_conduction_band_eV": 0.7}, {"charges": "0/-1", "above_valence_band_eV": 2.01, "below_conduction_band_eV": 0.05}]}, "structure": {"cell": {"a": 4.243, "b": 6.821, "c": 13.787}, "sites": [["Ag", "4a", 0.005, 0.2051, 0.3743], ["Y", "4a", 0.2302, 0.7055, 0.3725], ["Se", "4a", 0.2305, 0.5905, 0.7262], ["Se", "4a", 0.2349, 0.991, 0.5258]], "relaxed_in": "r²SCAN", "starting_structure": "a calculated one from the Materials Project"}, "ground_state": {"method": "r²SCAN", "program": "our DFT code", "energy_above_hull_meV_per_atom": 10, "magnetic_order": "none"}, "notes_on_the_results": {"notes": ["As the Fermi level rises through the gap, the defect's charge goes from +1 to 0, then −1. (+1/0) lies 1.36 eV above the valence-band top and 0.70 eV below the conduction-band bottom. (0/−1) lies 2.01 eV above the valence-band top and 0.05 eV below the conduction-band bottom.", "Counting from the valence-band top, the study from r²SCAN's energies, in the same gap, has (+1/0) at 1.37 eV; (0/−1) unsettled at 1.91 eV. That study's energy at a charge of 0 isn't plain r²SCAN's, whose self-interaction tends to spread a carrier. The trapped electron's energy is taken from its orbital, as calculated in the same structure without that carrier.", "At a charge of +1, it has 6 Se at 2.69 to 2.80 Å, where Y had 6 Se at 2.86 to 2.89 Å. At a charge of 0, with one unpaired electron and 84% of the atoms' spin on one Zr, it has 6 Se at 2.76 to 2.81 Å, where Y had 6 Se at 2.86 to 2.89 Å. At a charge of −1, with two unpaired electrons and 75% of the atoms' spin on one Zr, it has 6 Se at 2.81 to 2.88 Å, where Y had 6 Se at 2.86 to 2.89 Å.", "With self-interaction taken out, the study in r²SCAN traps an electron 0.69 eV from the conduction-band bottom, at a charge of 0. Methods can differ by half an eV or more on such a carrier, even on one structure.", "The level (0/−1) lies so near the conduction-band bottom that the charge −1 may not be stable.", "The remaining notes are on the crystal's structure and ground state.", "The crystal lies 10 meV per atom above another structure of this formula, one built by analogy with a form of YAgTe₂, in space group P-42_1m."], "on_the_method": {"known_error": "Twenty donors' levels were 0.13 eV from measured ones on average, but the eight deeper than 0.1 eV were 0.3 off and the worst 1.2."}}, "run_times": {"this_property": ["Our DFT code, r²SCAN single point (16 atoms, 24 k-points): 18 s on 4 vCPUs (AMD EPYC).", "Our DFT code, HSE06 single point with band energies (16 atoms, 24 k-points, bands at 2 k-points): 3.4 min on 16 vCPUs (AMD EPYC).", "Our DFT code, r²SCAN single point with band energies (16 atoms, 64 k-points, bands at 4 k-points): 32 s on 4 vCPUs (AMD EPYC).", "Our DFT code, r²SCAN DFPT Γ-point phonons, permittivity and Born charges with their ground state (16 atoms, 48 k-points, further k-points of its own for the field's response): 3.0 min on 16 vCPUs (AMD EPYC).", "pydefect, finite-size charge corrections, 19 runs: 2 to 3 s each on 4 vCPUs (AMD EPYC), summing to 44 s.", "Its runs, timed or not, include those on the perfect crystal, and the semilocal search for the defect's structures."]}}